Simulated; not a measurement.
{"formula": "Co3Ni2Pt2", "space_group": "C2/m", "property": "Bader charges", "method": {"name": "r²SCAN, with Bader's analysis of the density", "program": "our DFT code", "known_error": "In our tests on over 100 crystals, our DFT code's and VASP's mean charges of an element differed by 0.01 e in the median, and by about 0.3 e at most, in perchlorates, where our DFT code's match a calculation with all the electrons."}, "notes": ["A Bader charge is not an oxidation state: in a salt it's usually smaller, and in an alloy it also counts how the atoms share the space.", "Our own script averages the atoms' charges, and gives any maximum of the density on a bond between two like atoms of a non-metal or metalloid to those atoms.", "Electrons between the atoms, as in an electride, count as an atom's unless the density has a maximum there.", "The values leave out spin–orbit coupling.", "The remaining notes are on the crystal's structure and ground state.", "r²SCAN puts the magnetic metals Cr, Fe and Co too low in energy beside many of their compounds, so one that has been made can seem unstable, most of all where that element is among its competing phases.", "r²SCAN can give a metal moments that are too large, or that the real one lacks, and can choose the wrong order."], "values": {"mean_charges_e": {"Co": 0.37, "Ni": 0.19, "Pt": -0.74}, "mean_basin_volumes_Å3": {"Co": 10.2, "Ni": 10.5, "Pt": 16.8}}, "structure": {"cell": {"a": 8.149, "b": 3.624, "c": 5.823, "beta": 97.54}, "sites": [["Co", "2a", 0, 0, 0], ["Co", "4i", 0.2846, 0, 0.8641], ["Ni", "4i", 0.1477, 0, 0.4254], ["Pt", "4i", 0.4287, 0, 0.2802]], "relaxed_in": "r²SCAN", "starting_structure": "a calculated one from the Alexandria database"}, "ground_state": {"method": "r²SCAN", "program": "our DFT code", "energy_above_hull_meV_per_atom": 36, "magnetic_order": "ferromagnetic"}, "run_times": {"this_property": ["Our DFT code, r²SCAN single point with Bader charges (7 atoms, 980 k-points, spin-polarised): 80 s on 16 vCPUs (AMD EPYC)."]}}